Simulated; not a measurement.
{"formula": "Na14Cd2O9", "space_group": "P-3", "property": "infrared spectrum", "method": {"name": "r²SCAN, from the harmonic vibrations at Γ and the Born charges", "program": "dft", "known_error": "In our tests of r²SCAN on 200 measured infrared and Raman lines of 41 crystals, half of the frequencies were within 1.6% and nine in ten within 7%, soft ones worst, but no intensity was compared with a measurement."}, "notes": ["By symmetry, the optical modes are 12Ag + 12Eg, seen in Raman spectra alone; and 12Au + 12Eu, seen in infrared spectra alone.", "Only a few kinds of bond are examined in naming a mode's motion, so it may also stretch others.", "The lines are at their harmonic, transverse frequencies. Stability away from Γ wasn't calculated. Intensities are areas, averaged over directions and for a mole of the formula as it's written. A relative one has the largest as 100, and is null where symmetry forbids the line. Brackets give the direction of the field that is absorbed. Only the main shares of the kinetic energy are given.", "The remaining notes are on the crystal's structure and ground state.", "The gap of an oxide of Zn, Cd, In or tetravalent Sn in r²SCAN is often half the real one."], "caution": "Some of these results are doubtful; see the notes after them.", "values": {"infrared_active_lines": 24, "strongest_line_cm-1": 294, "its_intensity_km_per_mol": 1403, "total_intensity_km_per_mol": 7458, "highest_polar_longitudinal_frequency_cm-1": 493, "lines": [{"frequency_cm-1": 82, "symmetry": "Eg", "relative_intensity": null, "raman_active": true, "kinetic_energy": "Cd 69%, Na 21%", "motion": "shifts CdO₄ groups"}, {"frequency_cm-1": 102, "symmetry": "Ag", "relative_intensity": null, "raman_active": true, "kinetic_energy": "Cd 83%", "motion": "shifts CdO₄ groups"}, {"frequency_cm-1": 106, "symmetry": "Eu (⊥ c)", "relative_intensity": 0, "raman_active": false, "kinetic_energy": "Na 67%, O 20%"}, {"frequency_cm-1": 110, "symmetry": "Au (∥ c)", "relative_intensity": 0, "raman_active": false, "kinetic_energy": "Na 62%, Cd 33%"}, {"frequency_cm-1": 117, "symmetry": "Eu (⊥ c)", "relative_intensity": 11, "raman_active": false, "kinetic_energy": "Na 75%, Cd 19%"}, {"frequency_cm-1": 126, "symmetry": "Eg", "relative_intensity": null, "raman_active": true, "kinetic_energy": "Na 93%"}, {"frequency_cm-1": 136, "symmetry": "Eg", "relative_intensity": null, "raman_active": true, "kinetic_energy": "Na 94%"}, {"frequency_cm-1": 141, "symmetry": "Au (∥ c)", "relative_intensity": 0, "raman_active": false, "kinetic_energy": "Na 77%, Cd 19%"}, {"frequency_cm-1": 155, "symmetry": "Eu (⊥ c)", "relative_intensity": 3, "raman_active": false, "kinetic_energy": "Na 79%"}, {"frequency_cm-1": 156, "symmetry": "Ag", "relative_intensity": null, "raman_active": true, "kinetic_energy": "Na 97%"}, {"frequency_cm-1": 162, "symmetry": "Ag", "relative_intensity": null, "raman_active": true, "kinetic_energy": "Na 88%"}, {"frequency_cm-1": 167, "symmetry": "Eu (⊥ c)", "relative_intensity": 2, "raman_active": false, "kinetic_energy": "Na 79%"}, {"frequency_cm-1": 169, "symmetry": "Eg", "relative_intensity": null, "raman_active": true, "kinetic_energy": "Na 71%, O 17%"}, {"frequency_cm-1": 179, "symmetry": "Au (∥ c)", "relative_intensity": 0, "raman_active": false, "kinetic_energy": "Na 93%"}, {"frequency_cm-1": 197, "symmetry": "Eg", "relative_intensity": null, "raman_active": true, "kinetic_energy": "Na 91%"}, {"frequency_cm-1": 198, "symmetry": "Au (∥ c)", "relative_intensity": 0, "raman_active": false, "kinetic_energy": "Na 89%"}, {"frequency_cm-1": 202, "symmetry": "Ag", "relative_intensity": null, "raman_active": true, "kinetic_energy": "Na 98%"}, {"frequency_cm-1": 205, "symmetry": "Eu (⊥ c)", "relative_intensity": 0, "raman_active": false, "kinetic_energy": "Na 67%, O 31%"}, {"frequency_cm-1": 207, "symmetry": "Eg", "relative_intensity": null, "raman_active": true, "kinetic_energy": "Na 76%, O 23%"}, {"frequency_cm-1": 219, "symmetry": "Au (∥ c)", "relative_intensity": 0, "raman_active": false, "kinetic_energy": "Na 81%, O 19%"}, {"frequency_cm-1": 224, "symmetry": "Ag", "relative_intensity": null, "raman_active": true, "kinetic_energy": "Na 87%"}, {"frequency_cm-1": 233, "symmetry": "Ag", "relative_intensity": null, "raman_active": true, "kinetic_energy": "Na 78%, O 22%"}, {"frequency_cm-1": 241, "symmetry": "Eu (⊥ c)", "relative_intensity": 38, "raman_active": false, "kinetic_energy": "Na 71%, O 28%"}, {"frequency_cm-1": 245, "symmetry": "Au (∥ c)", "relative_intensity": 9, "raman_active": false, "kinetic_energy": "O 51%, Na 46%"}, {"frequency_cm-1": 246, "symmetry": "Ag", "relative_intensity": null, "raman_active": true, "kinetic_energy": "Na 71%, O 29%"}, {"frequency_cm-1": 253, "symmetry": "Eu (⊥ c)", "relative_intensity": 26, "raman_active": false, "kinetic_energy": "Na 55%, O 38%"}, {"frequency_cm-1": 257, "symmetry": "Eg", "relative_intensity": null, "raman_active": true, "kinetic_energy": "Na 75%, O 20%"}, {"frequency_cm-1": 270, "symmetry": "Au (∥ c)", "relative_intensity": 0, "raman_active": false, "kinetic_energy": "Na 94%"}, {"frequency_cm-1": 273, "symmetry": "Eu (⊥ c)", "relative_intensity": 30, "raman_active": false, "kinetic_energy": "Na 53%, O 47%"}, {"frequency_cm-1": 275, "symmetry": "Eg", "relative_intensity": null, "raman_active": true, "kinetic_energy": "Na 51%, O 47%"}, {"frequency_cm-1": 281, "symmetry": "Ag", "relative_intensity": null, "raman_active": true, "kinetic_energy": "Na 98%"}, {"frequency_cm-1": 286, "symmetry": "Au (∥ c)", "relative_intensity": 5, "raman_active": false, "kinetic_energy": "Na 54%, O 46%"}, {"frequency_cm-1": 294, "symmetry": "Eu (⊥ c)", "relative_intensity": 100, "raman_active": false, "kinetic_energy": "O 57%, Na 43%"}, {"frequency_cm-1": 297, "symmetry": "Ag", "relative_intensity": null, "raman_active": true, "kinetic_energy": "Na 55%, O 45%"}, {"frequency_cm-1": 298, "symmetry": "Eg", "relative_intensity": null, "raman_active": true, "kinetic_energy": "Na 72%, O 25%"}, {"frequency_cm-1": 299, "symmetry": "Au (∥ c)", "relative_intensity": 96, "raman_active": false, "kinetic_energy": "O 64%, Na 36%"}, {"frequency_cm-1": 310, "symmetry": "Eu (⊥ c)", "relative_intensity": 30, "raman_active": false, "kinetic_energy": "O 53%, Na 47%"}, {"frequency_cm-1": 320, "symmetry": "Eg", "relative_intensity": null, "raman_active": true, "kinetic_energy": "O 62%, Na 37%"}, {"frequency_cm-1": 323, "symmetry": "Eu (⊥ c)", "relative_intensity": 17, "raman_active": false, "kinetic_energy": "O 85%"}, {"frequency_cm-1": 324, "symmetry": "Eg", "relative_intensity": null, "raman_active": true, "kinetic_energy": "O 87%", "motion": "bends CdO₄ groups"}, {"frequency_cm-1": 340, "symmetry": "Au (∥ c)", "relative_intensity": 36, "raman_active": false, "kinetic_energy": "O 89%"}, {"frequency_cm-1": 371, "symmetry": "Ag", "relative_intensity": null, "raman_active": true, "kinetic_energy": "O 88%", "motion": "bends CdO₄ groups"}, {"frequency_cm-1": 418, "symmetry": "Ag", "relative_intensity": null, "raman_active": true, "kinetic_energy": "O 90%", "motion": "stretches Cd–O antisymmetrically"}, {"frequency_cm-1": 421, "symmetry": "Eg", "relative_intensity": null, "raman_active": true, "kinetic_energy": "O 90%", "motion": "stretches Cd–O antisymmetrically"}, {"frequency_cm-1": 428, "symmetry": "Eu (⊥ c)", "relative_intensity": 99, "raman_active": false, "kinetic_energy": "O 93%", "motion": "stretches Cd–O antisymmetrically"}, {"frequency_cm-1": 437, "symmetry": "Au (∥ c)", "relative_intensity": 26, "raman_active": false, "kinetic_energy": "O 89%", "motion": "stretches Cd–O antisymmetrically"}, {"frequency_cm-1": 488, "symmetry": "Ag", "relative_intensity": null, "raman_active": true, "kinetic_energy": "O 98%", "motion": "stretches Cd–O symmetrically"}, {"frequency_cm-1": 492, "symmetry": "Au (∥ c)", "relative_intensity": 0, "raman_active": false, "kinetic_energy": "O 95%", "motion": "stretches Cd–O symmetrically"}]}, "structure": {"cell": {"a": 6.728, "c": 9.374}, "sites": [["Na", "2c", 0, 0, 0.2539], ["Na", "6g", 0.0411, 0.3583, 0.0922], ["Na", "6g", 0.0609, 0.6867, 0.4094], ["Cd", "2d", "1/3", "2/3", 0.7403], ["O", "1a", 0, 0, 0], ["O", "2d", "1/3", "2/3", 0.9753], ["O", "6g", 0.0388, 0.6947, 0.6598]], "relaxed_in": "r²SCAN", "starting_structure": "a calculated one from the Materials Project"}, "ground_state": {"method": "r²SCAN", "program": "dft", "energy_above_hull_meV_per_atom": 2, "magnetic_order": "none"}, "notes_on_the_results": {"notes": ["The second strongest line, at 428 cm⁻¹, is 99% as strong as the strongest, so a small error could make them change places.", "The Born charges, as means over directions and each element's atoms, are 0.93 for Na, 1.80 for Cd and −1.85 for O."]}, "run_times": {"this_property": ["r²SCAN DFPT Γ-point phonons, permittivity and Born charges with their ground state (25 atoms, 48 k-points, further k-points of its own for the field's response): 73 s on 16 vCPUs (AMD EPYC)."]}}